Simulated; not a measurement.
{"formula": "AuZnIn", "space_group": "F-43m", "property": "relaxed structure and formation energy", "method": {"name": "r²SCAN", "program": "our DFT code", "known_error": "On alloys and other crystals with few anions or none in our tests, it missed measured formation enthalpies by 0.05 eV per atom and volumes by 1.5% on average. Its competing phases and elements may have used any of our builds. Put on one zero, their energies agreed within 0.13 meV per atom in nine of ten, but about one magnetic run in fifty ended in another state."}, "notes": ["A learned potential took the relaxation's first steps, and DFT finished it. No distortion of lower symmetry was looked for, except any that an order of spins or orbitals brings, so the crystal may be unstable against one.", "The values with spin–orbit coupling rest on a further run, with no atom moved. All the others leave it out. In our tests on six compounds, our DFT code and VASP differed by 0.01 eV per atom on average in the coupling's effect on the formation energy.", "The hull is built from a list of measured and predicted phases of these elements, in the same method. Most of those were relaxed by a learned potential and then loosely by DFT, which in a few left the potential's cell as it was.", "In our tests the cohesive energies of 22 transition metals missed by 0.4 eV per atom on average, and a compound carries its elements' errors in proportion.", "The states at the Fermi level are averaged over about 0.1 eV.", "The formation energy is relative to fcc Au, hcp Zn and tetragonal In.", "Our list of phases has no other structure of this formula, so none was compared."], "structure": {"cell": {"a": 6.301}, "sites": [["Au", "4a", 0, 0, 0], ["Zn", "4c", 0.25, 0.25, 0.25], ["In", "4d", 0.75, 0.75, 0.75]], "relaxed_in": "r²SCAN", "before_relaxation": {"source": "a calculated one from the Open Quantum Materials Database", "space_group": "F-43m", "cell": {"a": 6.382}, "sites": [["Au", "4a", 0, 0, 0], ["Zn", "4c", 0.25, 0.25, 0.25], ["In", "4d", 0.75, 0.75, 0.75]]}}, "values": {"formation_energy_eV_per_atom": -0.226, "energy_above_hull_meV_per_atom": 28, "cohesive_energy_eV_per_atom": 2.66, "band_gap_eV": 0.0, "states_at_fermi_level_per_eV_per_atom": 0.33, "unenhanced_sommerfeld_coefficient_mJ_per_K2_per_mol_of_atoms": 0.79, "density_g_per_cm3": 10.02, "volume_Å3_per_atom": 20.84, "magnetic_order": "none", "formation_energy_with_spin_orbit_eV_per_atom": -0.245, "band_gap_with_spin_orbit_eV": 0.0, "states_at_fermi_level_with_spin_orbit_per_eV_per_atom": 0.34, "dimensions_of_bonding": 3, "is_polar": false, "nearest_neighbours_Å": {"Au–In": 2.73, "Au–Zn": 2.73}, "neighbours": {"Au": "4 Zn at 2.73 Å and 4 In at 2.73 Å", "Zn": "4 Au at 2.73 Å and 6 In at 3.15 Å", "In": "4 Au at 2.73 Å and 6 Zn at 3.15 Å"}, "lowest_mixture_of_other_formulas": [{"formula": "AuIn2", "space_group": "Fm-3m", "share_of_atoms": 0.5, "formation_energy_eV_per_atom": -0.312, "structure_is_from": "the Materials Project"}, {"formula": "Au2Zn3", "space_group": "Cmcm", "share_of_atoms": 0.278, "formation_energy_eV_per_atom": -0.211, "structure_is_from": "Alexandria"}, {"formula": "AuZn3", "space_group": "Pm-3n", "share_of_atoms": 0.222, "formation_energy_eV_per_atom": -0.18, "structure_is_from": "the Materials Project"}], "energy_above_that_mixture_meV_per_atom": 28}, "notes_on_the_results": {"notes": ["No lower state came from starting with parallel spins."]}, "run_times": {"relaxation_and_ground_state": ["The learned potential PET-MAD, first guess at the structure, which DFT may not use (3 atoms): 15 s on 4 vCPUs (AMD EPYC).", "Our DFT code, r²SCAN single point, 4 runs (3 atoms): from 4 s (8×8×8 k-mesh, light settings) to 6 s (8×8×8 k-mesh, spin-polarised, light settings) on 4 vCPUs (AMD EPYC), summing to 21 s.", "Our DFT code, r²SCAN relaxation, 2 runs (3 atoms, 4 steps): 8 s (9×9×9 k-mesh) and 14 s (15×15×15 k-mesh) on 4 vCPUs (AMD EPYC).", "Our DFT code, r²SCAN single point with band energies (3 atoms, 9×9×9 k-mesh, bands at 132 k-points): 9 s on 4 vCPUs (AMD EPYC).", "Our DFT code, r²SCAN single point with density of states (3 atoms, 13×13×13 k-mesh): 12 s on 4 vCPUs (AMD EPYC).", "Our DFT code, r²SCAN+SOC single point with density of states (3 atoms, 13×13×13 k-mesh): 11 s on 16 vCPUs (AMD EPYC).", "Together these used 8.2 vCPU-minutes."]}}